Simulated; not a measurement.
{"formula": "MgCdSe2", "space_group": "I-42d", "property": "Raman spectrum", "method": {"name": "harmonic modes at Γ, from force constants by displacements in r²SCAN+rVV10, and Born charges and Raman tensors by perturbation theory in r²SCAN, with Placzek's formula for a powder's areas at 532 nm and 300 K, off resonance", "program": "The DFT code, with our own scripts for the modes, their symmetries and their areas", "known_error": "In our tests on 40 insulators, half of 110 measured Raman lines were met within 1.4%, and nine in ten within 7%; the line of largest area was the one that is measured strongest in 8 of 10 crystals (whose spectra we took from memory), and no efficiency was set against a measured one."}, "notes": ["Strongest means of largest area. Widths aren't calculated, and a narrow line may stand taller.", "Only a few kinds of bond are examined in naming a mode's motion, so it may also stretch others.", "Stability away from Γ wasn't calculated.", "The remaining notes are on the crystal's structure and ground state.", "The gap in r²SCAN+rVV10 is typically 20 to 30% too narrow, by our tests."], "caution": "Some of these results are doubtful; see the notes after them.", "structure": {"cell": {"a": 6.006, "c": 12.043}, "sites": [["Mg", "4a", 0, 0, 0], ["Cd", "4b", 0, 0, 0.5], ["Se", "8d", 0.2376, 0.25, 0.125]], "relaxed_in": "r²SCAN+rVV10", "starting_structure": "a calculated one from the Alexandria database"}, "values": {"lines_allowed_by_symmetry": 13, "strongest_line_cm-1": 71, "strongest_line_percent_of_area": 53, "strongest_line_efficiency_1e-9_per_cm_per_sr": 220, "total_efficiency_1e-9_per_cm_per_sr": 410, "lines": [{"frequency_cm-1": 51, "symmetry": "E", "area_percent_of_strongest": 12, "kinetic_energy_and_motion": "Cd 63%, Se 34%"}, {"frequency_cm-1": 67, "symmetry": "B1", "area_percent_of_strongest": 1, "kinetic_energy_and_motion": "Cd 62%, Se 31%"}, {"frequency_cm-1": 71, "symmetry": "B2", "area_percent_of_strongest": 100, "kinetic_energy_and_motion": "Se 49%, Cd 34%, Mg 16%"}, {"frequency_cm-1": 89, "symmetry": "E", "area_percent_of_strongest": 42, "kinetic_energy_and_motion": "Se 64%, Mg 18%, Cd 17%"}, {"frequency_cm-1": 160, "symmetry": "E", "area_percent_of_strongest": 2, "kinetic_energy_and_motion": "Cd 51%, Se 44%; stretches Cd–Se"}, {"frequency_cm-1": 165, "symmetry": "A1", "area_percent_of_strongest": 21, "kinetic_energy_and_motion": "Se 100%"}, {"frequency_cm-1": 178, "symmetry": "B1", "area_percent_of_strongest": 3, "kinetic_energy_and_motion": "Se 59%, Cd 37%; stretches Cd–Se"}, {"frequency_cm-1": 178, "symmetry": "B2", "area_percent_of_strongest": 2, "kinetic_energy_and_motion": "Se 71%, Cd 27%; stretches Cd–Se"}, {"frequency_cm-1": 179, "symmetry": "E", "area_percent_of_strongest": 2, "kinetic_energy_and_motion": "Se 69%, Cd 30%; stretches Cd–Se"}, {"frequency_cm-1": 276, "symmetry": "E", "area_percent_of_strongest": "<1", "kinetic_energy_and_motion": "Mg 84%, Se 15%; stretches Mg–Se"}, {"frequency_cm-1": 282, "symmetry": "E", "area_percent_of_strongest": 2, "kinetic_energy_and_motion": "Mg 81%, Se 19%; stretches Mg–Se"}, {"frequency_cm-1": 285, "symmetry": "B2", "area_percent_of_strongest": "<1", "kinetic_energy_and_motion": "Mg 74%, Se 26%; stretches Mg–Se"}, {"frequency_cm-1": 297, "symmetry": "B1", "area_percent_of_strongest": 2, "kinetic_energy_and_motion": "Mg 90%; stretches Mg–Se"}], "optical_modes_by_where_symmetry_allows_them": {"Raman": "A1 + 3B1", "Raman and infrared": "3B2 + 6E", "neither Raman nor infrared": "2A2"}, "mean_electronic_permittivity": 5.15}, "ground_state": {"method": "r²SCAN+rVV10", "program": "dft", "energy_above_hull_meV_per_atom": 13, "magnetic_order": "none"}, "notes_on_the_results": {"notes": ["In the vibration at 71 cm⁻¹, with the largest move of an atom taken as 0.1 Å, the first-order changes of length include −0.02 to +0.02 Å for Cd–Se (2.65 Å long).", "With a least direct gap of only 2.11 eV in r²SCAN+rVV10, the Raman strengths are rough, and in our test a gap of 1.2 eV gave ZnO the wrong strongest line. They grow fast as a gap narrows, so any error in the gap shows in them, and a laser of 2.33 eV that is near the real gap, or above it, gives other strengths, by resonance.", "Polar modes are given at their transverse frequencies, with only the Raman area that is scattered within about 15 cm⁻¹ of those. Their longitudinal and oblique waves scatter at other frequencies, up to 317 cm⁻¹, and are left out of the lines, the total and the shares."]}, "run_times": {"this_property": ["r²SCAN+rVV10 finite-difference Γ-point phonons with their ground state (8 atoms, 75 k-points): 34 s on 16 vCPUs (Intel Xeon).", "r²SCAN DFPT permittivity and Born charges with their ground state (8 atoms, 75 k-points, further k-points of its own for the field's response): 73 s on 4 vCPUs (Intel Xeon).", "r²SCAN DFPT Raman tensors and χ⁽²⁾ with their ground state (8 atoms, 4×4×4 k-mesh, 6×6×6 k-mesh for the density and further k-points of its own for the field's response): 3.2 min on 16 vCPUs (Intel Xeon).", "Together these used 65 vCPU-minutes."]}}